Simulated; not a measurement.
{"step": "SiCH3* → CH3* + Si*", "face": "Mo(110)", "about": "Part of a network of reactions for the thermal atomic layer deposition of Mo on itself. The slab was cut from the crystal at rev-vdW-DF2's lattice (a = 3.149 Å), and is 6.7 Å thick, with its lowest 50% of atoms held. In rev-vdW-DF2's tests of this slab with Cl, CO and an adatom, a finer k-mesh than the energies' moved an energy of adsorption by up to 0.03 eV (1.5%), a wider cell (where the site was the same) by 0.02 eV (0.8%), and more held layers by 0.02 eV (0.9%), where the percentages are of those energies' mean size. ", "method": "Plane-wave PAW DFT in our DFT code. rev-vdW-DF2 made the structures and vibrations, from starts that learned potentials proposed, and r²SCAN+rVV10, optB88-vdW and RPBE are single points on those structures. optB88-vdW is close kin to rev-vdW-DF2, so their agreement shows little, and RPBE has no dispersion, so it binds large fragments too weakly. A star marks what is adsorbed. Each fragment is alone in its cell on a clean face, where a film that grows is crowded and rough. Energies are electronic, with no zero-point energy unless they say so. The slab is Mo64, with its lowest 32 atoms held, in a cell of 1.12 nm² by 25 Å, with a dipole correction. Its k-mesh is 2×2 shifted for structures and 3×3 for energies, which are extrapolated from a Gaussian smearing of 0.2 eV. Each energy had a search for lower electronic states. rev-vdW-DF2's also tested for a magnet, and the other methods have spin only where it found one. Wavenumbers are with the slab held still, so by the reduced mass the stretch of a bond to one of its atoms is too low, by up to about half where that atom is much the lighter. Reactants and products are each at their lowest found, and apart, from runs that aren't among those timed here. Atoms count as bonded within 1.22 times the sum of their covalent radii plus 0.1 Å, and hollows of different stacking aren't told apart.", "search": "The learned potential PET-MAD began 18 scans and 40 guesses with the bonds half made, and refined the lowest, which it also tried at 24 other places. Another learned potential climbed from 32 copies of the lowest tops. DFT tried 4 of the lowest paths, and a lower one may exist. Moves between sites and conformers are taken to be faster than the step. One calculator jumped between all these structures, which is the likely cause of any warning on its trajectory's energy.", "known_errors": ["Against 15 barriers of small molecules on Ru, Rh, Ir and NiAl, derived from measurements (three are those of functionals that match molecular beams, one of them RPBE), the mean absolute error was 0.41 eV (46% of the mean size) in rev-vdW-DF2, 0.50 (55%) in r²SCAN+rVV10, 0.35 (39%) in optB88-vdW and 0.16 (18%) in RPBE. On average rev-vdW-DF2 put the 7 from the gas 0.56 eV (77%) too low, the 5 splittings on the surface 0.29 eV (31%) too low and the 3 recombinations 0.28 eV (22%) too high. In rev-vdW-DF2, 29 differences between them of over 0.2 eV (0.87 on average) were 58% off, and 86% had the right sign. So rev-vdW-DF2 missed our pass mark (0.2 eV and 25%, with differences under 50% off and 85% right in sign). RPBE met it. Trends between faces are barely tested. No measured case had a halogen, a precursor or a large ligand, or was on Mo or a silicide.", "A random 162 steps were searched again on PET-MAD alone, about three times as hard and from another seed. In rev-vdW-DF2 its top was over 0.1 eV lower (about 14% of a typical barrier) in 24, and that much higher in 11. Only 10 of the lower ones were converged saddles that lead to the products, and those were at most 0.5 eV lower.", "As a test of the program alone, VASP made r²SCAN+rVV10 single points on the same structures for 1099 steps of smaller fragments without spin. Its barriers differed from our DFT code's by a mean 0.004 eV (0.6% of their mean size), and by at most 0.03."], "outcome": "The top is a saddle that was converged on DFT's forces, with a negative curvature along its mode. DFT relaxations from its two sides gave the structures before and after it. Those could stop at 0.05 eV/Å, so either may be a shelf and no true minimum.", "top_above_the_reactants_eV": {"rev-vdW-DF2": 1.19, "r²SCAN+rVV10": 1.3, "optB88-vdW": 1.23, "RPBE": 1.48, "range": "0.29 eV, 22% of their mean size (0.11 eV without RPBE)"}, "reaction_energy_eV": {"rev-vdW-DF2": -0.04, "r²SCAN+rVV10": -0.04, "optB88-vdW": 0.03, "RPBE": 0.34, "range": "0.38 eV, 338% of their mean size (0.07 eV without RPBE)", "signs": "differ, but only by RPBE's"}, "rates": {"about": "By transition-state theory, at kT/h over the highest in free energy of the top and the two sides, with no tunnelling, diffusion or count of equivalent paths. Where two fragments meet, a constant is per site, and is to be multiplied by both coverages. The adsorbate's atoms vibrate harmonically on a rigid slab, with imaginary modes and those under 50 cm⁻¹ raised to that, which understates the entropy of what is loosely bound.", "°C": [200, 300, 400], "forward": {"rev-vdW-DF2_zero_point_change_to_the_top_eV": -0.08, "rev-vdW-DF2_prefactor_over_the_top_at_300_°C_per_s": "8.7e+11", "log10_rate_constant_per_s": {"rev-vdW-DF2": [0.0, 2.1, 3.6], "r²SCAN+rVV10": [-1.1, 1.2, 2.8], "optB88-vdW": [-0.4, 1.8, 3.3], "RPBE": [-3.0, -0.4, 1.5], "range": [3.0, 2.5, 2.1], "range_without_RPBE": [1.1, 0.9, 0.8]}}, "backward": {"rev-vdW-DF2_zero_point_change_to_the_top_eV": -0.01, "rev-vdW-DF2_prefactor_over_the_top_at_300_°C_per_s": "1.6e+13", "log10_rate_constant_per_s": {"rev-vdW-DF2": [0.2, 2.5, 4.2], "r²SCAN+rVV10": [-1.0, 1.5, 3.3], "optB88-vdW": [0.5, 2.7, 4.3], "RPBE": [1.1, 3.3, 4.8], "range": [2.1, 1.8, 1.5], "range_without_RPBE": [1.5, 1.2, 1.0]}}}, "in_rev-vdW-DF2": {"apart": {"SiCH3*": "Si to 4 Mo", "CH3*": "C to 3 Mo", "Si*": "Si to 4 Mo"}, "along_the_path": {"before": {"eV_against_the_top_on_the_structures_mesh": -1.19, "parting_C1–Si5_Å": 1.89, "bonded": "Si to 4 Mo"}, "top": {"eV_against_the_top_on_the_structures_mesh": 0.0, "parting_C1–Si5_Å": 2.2, "bonded": "C to 1 Mo; Si to 4 Mo"}, "after": {"eV_against_the_top_on_the_structures_mesh": -1.07, "parting_C1–Si5_Å": 3.56, "bonded": "C to 3 Mo; H to 1 Mo; Si to 4 Mo"}}, "at_the_top": {"bonds_to_the_slab_Å": {"C1–Mo(s)": [2.4], "Si5–Mo(s)": [2.44, 2.46, 2.76, 2.95]}, "own_bonds_Å": {"C1–H2": 1.13, "C1–H3": 1.12, "C1–H4": 1.1, "C1–Si5": 2.2}, "bader_charge_e": -0.47, "bader_charges_e": {"C1": -0.53, "H2": -0.03, "H3": 0.04, "H4": 0.04, "Si5": 0.01}, "work_function_eV": {"clean": 4.84, "with_it": 4.55}, "d_band_centre_of_the_bonded_atoms_when_clean_eV": -0.21, "largest_move_of_a_slab_atom_Å": 0.09, "wavenumbers_cm-1": "206i 113 123 234 252 294 362 543 602 1181 1294 1368 2593 2810 2996", "structure_Å": "C1 0.00 0.00 2.29; H2 0.59 -0.95 2.13; H3 0.54 0.37 3.20; H4 -1.02 -0.23 2.63; Si5 0.48 2.10 1.83; Mo(s) -0.42 0.71 0.04; Mo(s) -1.28 3.32 0.09; Mo(s) 2.41 0.80 0.01; Mo(s) 1.51 3.39 0.01"}}, "run_times": ["a search for a fragment's poses with the learned potential PET-MAD (69 atoms): 73 s on 16 vCPUs (AMD EPYC).", "a search for a step's saddles with the learned potential PET-MAD (69 atoms): 840 s on 16 vCPUs (Intel Xeon).", "rev-vdW-DF2 search for a saddle and its ends in our DFT code, with the learned potential PET-MAD choosing the steps, 2 runs (69 atoms): 890 to 963 s each on 16 vCPUs (AMD EPYC, Intel Xeon).", "rev-vdW-DF2 relaxation of a slab in our DFT code (64 atoms): 29 s on 16 vCPUs (AMD EPYC).", "rev-vdW-DF2 single point on a slab in our DFT code, with a search for lower electronic states, 3 runs (64 to 69 atoms): 20 to 331 s each on 16 vCPUs (AMD EPYC).", "r²SCAN+rVV10 single point on a slab in our DFT code, with a search for lower electronic states, 2 runs (64 to 69 atoms): 166 to 248 s each on 16 vCPUs (AMD EPYC).", "optB88-vdW single point on a slab in our DFT code, with a search for lower electronic states, 2 runs (64 to 69 atoms): 41 to 57 s each on 16 vCPUs (AMD EPYC).", "RPBE single point on a slab in our DFT code, with a search for lower electronic states, 2 runs (64 to 69 atoms): 39 to 45 s each on 16 vCPUs (AMD EPYC).", "searches for saddles and their ends with a learned potential, and not DFT (69 atoms): 25 s on one shared H100.", "rev-vdW-DF2 force constants of an adsorbate by finite differences in our DFT code (69 atoms): 688 s on 16 vCPUs (Intel Xeon)."]}